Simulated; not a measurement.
{"material": "amorphous Si oxynitride with 56% N", "nominal_atomic_percent": {"N": 34.15, "O": 26.83, "Si": 39.02}, "how_its_cells_were_made": "The learned potential PET-MAD-S 1.6 cooled 6 melts of about 100 atoms (starting temperature 3900 to 4200 K) at 87 to 92 K/ps, with its pressure corrected to DFT's, to 45% of their starting temperature, and then to 300 K in a few ps. VASP, in r²SCAN+rVV10 without spin, then relaxed each glass's atoms and volume at 0 K. Springs kept the hot anions from pairing. So fast a quench leaves more disorder than a real glass has, and the composition may really crystallise or unmix.", "cell": "Number 1 of 6. One cell's values scatter about the glass's.", "atoms_in_the_cell": {"N": 34, "O": 27, "Si": 39}, "structure": {"method": "A learned potential's quench, last relaxed in r²SCAN+rVV10 by our DFT code.", "cubic_cell_side_angstrom": 10.554, "positions_angstrom": {"N": [[5.15, 5.92, 10.14], [6.16, 1.38, 2.24], [2.24, 10.15, 0.31], [7.23, 0.66, 4.55], [10.19, 3.19, 4.0], [3.19, 4.66, 0.51], [6.88, 6.49, 3.25], [1.95, 7.55, 6.96], [6.02, 8.83, 5.42], [3.29, 8.09, 4.5], [2.25, 10.41, 3.25], [5.91, 0.35, 8.87], [7.37, 3.67, 3.92], [4.67, 6.62, 6.51], [0.29, 0.99, 1.88], [1.34, 8.53, 2.11], [0.53, 3.44, 0.89], [9.29, 1.45, 9.91], [8.98, 4.95, 2.08], [8.47, 0.48, 7.01], [7.63, 5.31, 8.96], [7.67, 7.25, 0.37], [5.56, 4.15, 1.98], [8.46, 8.65, 4.73], [5.18, 2.82, 10.5], [3.16, 0.57, 8.27], [3.38, 2.22, 1.96], [9.35, 7.51, 2.56], [6.4, 7.84, 8.43], [10.32, 6.72, 8.51], [0.68, 0.43, 8.45], [6.91, 2.53, 8.2], [0.59, 8.2, 4.6], [8.79, 9.29, 8.97]], "O": [[6.37, 9.16, 2.92], [7.47, 9.99, 0.74], [8.66, 1.77, 2.55], [2.16, 2.18, 10.09], [1.61, 4.85, 7.95], [6.38, 4.56, 6.62], [4.31, 8.99, 7.09], [8.95, 4.3, 7.2], [9.39, 5.83, 4.61], [4.75, 10.02, 1.2], [9.96, 8.84, 0.49], [3.56, 7.58, 1.01], [0.43, 6.27, 0.81], [1.73, 2.36, 6.81], [1.23, 4.9, 2.88], [9.91, 0.47, 4.56], [4.92, 4.83, 4.5], [3.82, 4.0, 6.77], [2.42, 6.79, 9.42], [10.19, 9.03, 6.88], [1.64, 4.61, 5.43], [1.75, 10.22, 6.05], [4.44, 0.8, 4.29], [5.61, 0.73, 6.49], [4.14, 8.95, 9.52], [2.16, 2.46, 4.15], [8.47, 7.03, 7.04]], "Si": [[4.92, 5.01, 6.11], [6.9, 0.94, 7.46], [6.64, 6.64, 9.56], [1.43, 6.47, 8.2], [1.23, 3.81, 4.1], [6.24, 10.25, 1.75], [1.81, 0.79, 7.2], [7.39, 4.09, 7.77], [2.01, 8.7, 3.68], [8.59, 10.36, 5.3], [0.06, 7.73, 1.46], [9.51, 0.34, 8.63], [10.06, 1.56, 3.36], [8.95, 4.43, 3.77], [8.38, 8.84, 0.02], [7.29, 1.97, 3.42], [8.12, 6.51, 1.93], [9.65, 7.49, 4.23], [5.05, 2.48, 1.68], [1.02, 8.74, 6.13], [4.44, 10.03, 8.38], [4.93, 4.49, 0.43], [2.02, 0.65, 9.56], [2.2, 3.91, 6.78], [6.15, 4.87, 3.43], [10.19, 1.97, 0.59], [2.31, 3.19, 0.81], [3.46, 6.31, 10.53], [6.9, 8.15, 4.09], [1.39, 10.22, 1.8], [5.69, 10.55, 5.03], [9.36, 8.11, 7.91], [5.91, 1.94, 9.37], [3.41, 7.66, 6.06], [9.0, 5.76, 7.96], [0.1, 4.91, 1.64], [3.62, 9.12, 0.46], [3.09, 1.29, 3.46], [5.71, 7.95, 6.97]]}}, "density": {"method": "The volume that VASP's r²SCAN+rVV10 gave after the learned potential's quench.", "known_error": "It was 4% from the measured density (root mean square) in 45 oxide glasses and dense films.", "g_per_cm3": 2.83}, "thermal_conductivity": {"method": "Calculated by the harmonic theory of Allen and Feldman, in r²SCAN+rVV10 without spin, by our plane-wave PAW DFT code. That relaxed the cell's atoms again at its volume, to 0.003 eV/Å, and found its force constants by perturbation theory, at 500 eV and Γ. They were interpolated to 4×4×4 wavevectors, with the long-ranged forces of the Born charges. A mode's diffusivity sums its couplings to the others by the heat flux, and we gave that sum's delta function a Gaussian's standard deviation of 1.7 meV, which is four spacings of the lower half of the modes. The modes have Bose–Einstein statistics, and the structure is frozen at every temperature. Anharmonicity, the long free paths of sound waves, any electrons' heat and a film's interfaces are left out.", "known_error": "It usually reads low, and it failed its check on films. For about 55 bulk oxide glasses at room temperature, it gave a median 0.8 of the measured value, and 0.65 to 1.1 for eight in ten. About a quarter of those were measured as diffusivities, which we multiplied by our own heat capacities. For 19 oxide and nitride films the median was 0.8 too, but that range was 0.5 to 1.6, and it predicted the changes between one laboratory's films no better than assuming none. In–Zn and In–Ga–Zn oxides read 0.45 to 0.75, and no oxide of Hf or Zr could be checked. Other temperatures are nearly unchecked, and the cold values can be much lower still, as Si₃N₄'s was at 100 K.", "cautions": ["Some of these results are doubtful; see the notes after them."], "at_300_k_w_per_m_k": 1.21, "along_x_y_and_z_at_300_k_w_per_m_k": [1.22, 1.35, 1.05], "by_temperature_w_per_m_k": {"100 K": 0.48, "150 K": 0.746, "200 K": 0.946, "250 K": 1.1, "300 K": 1.21, "400 K": 1.36, "500 K": 1.46, "600 K": 1.52}, "notes_on_the_results": {"cautions": ["In this cell, halving or doubling the Gaussian changes the value at 100 K by 11%."]}}, "dielectric_response": {"method": "Perturbation theory in r²SCAN+rVV10 by our DFT code, on a shifted 2×2×2 mesh, with the ions' part from the harmonic modes at Γ. One soft mode can dominate that part in a cell.", "known_error": "These weren't themselves checked against measurements. In 356 oxide cells both constants were a median 2% above those of a method in VASP, whose static constant erred by about 25% against measured oxides. That one was 1.6 to 1.8 times too high for five of nine films with much La or Zr, and only 0.4 to 0.6 of the four highest measured constants, those of Nb₂O₅, SrTa₂O₆, LaLuO₃ and a bismuth borate.", "electronic_dielectric_constant": 3.33, "static_dielectric_constant": 7.02, "mean_born_charges_e": {"N": -2.25, "O": -1.89, "Si": 3.27}}, "run_times": ["r²SCAN+rVV10 relaxation, perturbation theory with a field and Allen–Feldman sums in our DFT code (100 atoms): 488 s on 16 vCPUs (Intel Xeon)."]}